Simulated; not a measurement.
{"formula": "SrCa3Zn8", "space_group": "R3m", "property": "electric field gradients and quadrupole couplings", "method": {"name": "r²SCAN", "program": "dft", "known_error": "In our tests on 74 crystals, 83 quadrupole couplings of various elements lay typically 10% from the measured ones, and within 25% four times in five, though small ones can be far off."}, "notes": ["The gradients are for atoms at rest. Vzz is the tensor's principal value of largest size. A coupling is the size of eQVzz/h, for the isotope's tabulated quadrupole moment Q (Stone, IAEA, INDC(NDS)-0833, 2021). A site's number counts its element's sites in the structure's order."], "caution": "Some of these results are doubtful; see the notes after them.", "structure": {"cell": {"a": 5.562, "c": 27.242}, "sites": [["Sr", "3a", 0, 0, 0], ["Ca", "3a", 0, 0, 0.1255], ["Ca", "3a", 0, 0, 0.4995], ["Ca", "3a", 0, 0, 0.6237], ["Zn", "3a", 0, 0, 0.3112], ["Zn", "3a", 0, 0, 0.8128], ["Zn", "9b", 0.1657, 0.8343, 0.3973], ["Zn", "9b", 0.1681, 0.8319, 0.8941]], "relaxed_in": "r²SCAN", "starting_structure": "a calculated one from the Alexandria database"}, "values": {"sites": {"Sr": {"Vzz_1e21_V_per_m2": -0.3, "asymmetry": 0.0, "isotope": "87Sr", "quadrupole_coupling_size_MHz": 2.24, "highest_NQR_line_MHz": 0.374}, "Ca1": {"Vzz_1e21_V_per_m2": 0.07, "asymmetry": 0.0, "isotope": "43Ca", "quadrupole_coupling_size_MHz": 0.074, "highest_NQR_line_MHz": 0.016}, "Ca2": {"Vzz_1e21_V_per_m2": 0.11, "asymmetry": 0.0, "isotope": "43Ca", "quadrupole_coupling_size_MHz": 0.106, "highest_NQR_line_MHz": 0.023}, "Ca3": {"Vzz_1e21_V_per_m2": 0.0}, "Zn1": {"Vzz_1e21_V_per_m2": 0.6, "asymmetry": 0.0, "Vzz_axis": "along c", "isotope": "67Zn", "quadrupole_coupling_size_MHz": 1.77, "highest_NQR_line_MHz": 0.532}, "Zn2": {"Vzz_1e21_V_per_m2": 0.86, "asymmetry": 0.0, "Vzz_axis": "along c", "isotope": "67Zn", "quadrupole_coupling_size_MHz": 2.55, "highest_NQR_line_MHz": 0.764}, "Zn3": {"Vzz_1e21_V_per_m2": 0.82, "asymmetry": 0.15, "Vzz_axis": "at 32° to its shortest bond (to Zn)", "isotope": "67Zn", "quadrupole_coupling_size_MHz": 2.42, "highest_NQR_line_MHz": 0.722}, "Zn4": {"Vzz_1e21_V_per_m2": 0.66, "asymmetry": 0.15, "Vzz_axis": "at 37° to its shortest bond (to Zn)", "isotope": "67Zn", "quadrupole_coupling_size_MHz": 1.94, "highest_NQR_line_MHz": 0.58}}}, "ground_state": {"method": "r²SCAN", "program": "dft", "energy_above_hull_meV_per_atom": 57, "magnetic_order": "none"}, "notes_on_the_results": {"notes": ["At Zn1, a coarser mesh of k-points changes the gradient by 6%.", "At Zn3, a coarser mesh of k-points changes the gradient by 7%.", "At Zn4, a coarser mesh of k-points changes the gradient by 14%.", "At Ca3, Vzz is under 0.005 in size, and is counted as zero.", "At Sr, Ca1 and Ca2, a coarser mesh of k-points may change the gradient by up to a quarter, or by 0.04 × 10²¹ V/m² where it is small."]}, "run_times": {"this_property": ["r²SCAN single point with electric field gradients (12 atoms, 864 k-points): 22 s on 16 vCPUs (Intel Xeon).", "r²SCAN single point with electric field gradients (12 atoms, 392 k-points): 64 s on 4 vCPUs (Intel Xeon).", "Together these used 10 vCPU-minutes."]}}